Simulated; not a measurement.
{"formula": "Na2Ni(CO3)(SO4)", "space_group": "P2_1/m", "property": "orbital make-up of the electronic states", "method": {"name": "r²SCAN+U (U = 2.4 eV on Ni), with Löwdin's projections of the states", "program": "our DFT code", "known_error": "In our tests on eleven compounds of Cr to Ni, VASP's U, which acts on other orbitals than our DFT code's, gave the d states 1 to 9 points more of the valence edge, in one made the lowest empty state another band's, and moved the d states' centre up by up to 0.4 eV and the anion's p down by up to 0.6 in the five where those were compared, while another choice of orbitals often changes a share by 10 to 60% of itself."}, "notes": ["Our DFT code projects the states on free atoms' orbitals, made orthogonal by Löwdin's method, and our own script averages over energy, so counts and shares are approximate.", "A shell's centre is the mean energy of the middle 80% of its filled states, over all its element's atoms, and its marks are the means around their 10% and 90% points. Its count includes its share of the bonds, so a formally empty shell has one too.", "What a shell has below the lowest energy that is counted, as in the 2s bands of N, O and F, is left out, so its count can be short.", "Energies are from the valence-band top, and states are counted down to −12 eV. A shell may have gaps between its marks, so its centre is a mean and needn't be a level. Weight in a distant band can pull a mark far out, and the centre too.", "The U lowers the filled states of the shell that it acts on and raises the empty ones, so these figures depend on its size.", "The shares of the highest filled and the lowest empty state are means over any states that are degenerate with them. Those within 0.3 eV can differ, since a flatter band nearby can outweigh that state.", "The rest of the states lies in shells that aren't named, such as most elements' outer s, or in no orbital, as between the atoms. Most metals' empty p shells aren't projected on, so their neighbours' counts and shares take in part of that weight.", "The remaining notes are on the crystal's structure and ground state.", "In our tests on oxides of divalent Mn or Ni, the gap in r²SCAN with a U was mostly too narrow, by up to 1.8 eV.", "r²SCAN+U can choose the wrong magnetic order, or give one to a crystal that really has none."], "structure": {"cell": {"a": 5.168, "b": 6.586, "c": 8.87, "beta": 91.49}, "sites": [["Na", "4f", 0.2293, 0.001, 0.283], ["Ni", "2e", 0.7792, 0.25, 0.1459], ["C", "2e", 0.7167, 0.25, 0.4168], ["S", "2e", 0.28, 0.25, 0.9222], ["O", "2e", 0.1633, 0.25, 0.0734], ["O", "2e", 0.5273, 0.25, 0.3161], ["O", "2e", 0.5686, 0.25, 0.9416], ["O", "2e", 0.6798, 0.25, 0.5555], ["O", "2e", 0.9448, 0.25, 0.3585], ["O", "4f", 0.1954, 0.0688, 0.8366]], "relaxed_in": "r²SCAN+U (U = 2.4 eV on Ni)", "starting_structure": "a calculated one from the Materials Project"}, "values": {"filled_shells": {"Ni 3d": {"electrons_per_atom": 8.2, "centre_eV": -3.03, "lower_mark_eV": -5.6, "upper_mark_eV": -1.5}, "C 2p": {"electrons_per_atom": 1.4, "centre_eV": -5.97, "lower_mark_eV": -6.7, "upper_mark_eV": -4.8}, "S 3p": {"electrons_per_atom": 1.2, "centre_eV": -7.58, "lower_mark_eV": -8.4, "upper_mark_eV": -4.6}, "O 2p": {"electrons_per_atom": 4.9, "centre_eV": -3.86, "lower_mark_eV": -7.9, "upper_mark_eV": -1.3}}, "shares_within_0.3_eV_of_the_valence_band_top_percent": {"O 2p": 88, "Ni 3d": 10, "the rest": 1}, "shares_within_0.3_eV_of_the_conduction_band_bottom_percent": {"Ni 3d": 84, "O 2p": 11, "S 3p": 1, "the rest": 4}, "shares_of_the_highest_filled_state_percent": {"O 2p": 89, "Ni 3d": 10, "the rest": 1}, "shares_of_the_lowest_empty_state_percent": {"Ni 3d": 87, "O 2p": 7, "S 3p": 2, "the rest": 4}}, "ground_state": {"method": "r²SCAN+U", "program": "our DFT code", "energy_above_hull_meV_per_atom": 56, "magnetic_order": "antiferromagnetic"}, "run_times": {"this_property": ["Our DFT code, r²SCAN+U single point with density of states (48 atoms, 45 k-points, 385-point k-mesh for the density of states, spin-polarised): 8.1 min on 16 vCPUs (Intel Xeon)."]}}